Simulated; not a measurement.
{"formula": "Hf2AlB6", "space_group": "P6/mmm", "property": "Bader charges", "method": {"name": "r²SCAN, with Bader's analysis of the density", "program": "our DFT code", "known_error": "In our tests on over 100 crystals, our DFT code's and VASP's mean charges of an element differed by 0.01 e in the median, and by about 0.3 e at most, in perchlorates, where our DFT code's match a calculation with all the electrons."}, "notes": ["A Bader charge is not an oxidation state: in a salt it's usually smaller, and in an alloy it also counts how the atoms share the space.", "Our own script averages the atoms' charges, and gives any maximum of the density on a bond between two like atoms of a non-metal or metalloid to those atoms.", "Electrons between the atoms, as in an electride, count as an atom's unless the density has a maximum there.", "The values leave out spin–orbit coupling."], "structure": {"cell": {"a": 5.353, "c": 3.419}, "sites": [["Hf", "2c", "1/3", "2/3", 0], ["Al", "1a", 0, 0, 0], ["B", "6k", 0.3299, 0, 0.5]], "relaxed_in": "r²SCAN", "starting_structure": "a calculated one from the Alexandria database"}, "values": {"mean_charges_e": {"Hf": 1.66, "Al": 2.35, "B": -0.95}, "mean_basin_volumes_Å3": {"Hf": 11.3, "Al": 4.4, "B": 9.6}}, "ground_state": {"method": "r²SCAN", "program": "our DFT code", "energy_above_hull_meV_per_atom": 75, "magnetic_order": "none"}, "run_times": {"this_property": ["Our DFT code, r²SCAN single point with Bader charges (9 atoms, 1,215 k-points): 33 s on 4 vCPUs (Intel Xeon)."]}}